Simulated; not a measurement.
{"formula": "CaFe4Sb12", "space_group": "Im-3", "property": "sound speeds, the Debye temperature, and rough estimates of the thermal conductivity", "method": {"name": "Christoffel's equation for sound, starting from the crystal as relaxed in r²SCAN+D4", "program": "dft", "in_general": "The elastic constants, from strained cells in the ground state's own method, give the speeds and the Debye temperature. Cahill's model gives the conductivity of a glass, and Slack's formula a rough one for the crystal, with no scattering calculated and the anharmonicity guessed from Poisson's ratio. In our test on 51 measured crystals, with r²SCAN's elastic constants, Slack's was typically off by a factor of 2.6, either way. The ground state's own program gives the stresses. Our own scripts fit the elastic constants to them, and apply the published formulas."}, "structure": {"cell": {"a": 9.156}, "sites": [["Ca", "2a", 0, 0, 0], ["Fe", "8c", 0.25, 0.25, 0.25], ["Sb", "24g", 0, 0.16, 0.3363]], "relaxed_in": "r²SCAN+D4", "starting_structure": "a calculated one from the Materials Project"}, "values": {"longitudinal_sound_speed_of_a_polycrystal_in_km/s": null, "shear_sound_speed_of_a_polycrystal_in_km/s": null, "Debye_mean_of_the_sound_speeds_in_km/s": null, "highest_sound_speed_in_any_direction_in_km/s": null, "lowest_sound_speed_in_any_direction_in_km/s": null, "acoustic_impedance_of_a_polycrystal_in_MRayl": null, "Debye_temperature_from_the_elastic_constants_in_K": null, "least_lattice_thermal_conductivity_at_300_K_by_Cahill's_model_in_W/(m_K)": null, "lattice_thermal_conductivity_at_300_K_by_Slack's_formula_in_W/(m_K)": null}, "notes_on_the_results": {"notes": ["Sound, from the elastic constants by the DFT code's r²SCAN+D4: not settled. By the program dftd4, D4's coefficients change steeply with the strain, as they do at a step in that term, so the stresses give no reliable elastic constants."]}, "run_times": {"this_calculation": ["r²SCAN+D4 relaxation in a fixed cell for the elastic constants, 2 runs (34 atoms, 7×7×7 k-mesh, spin-polarised): 12 min (5 steps) and 48 min (21 steps) on 32 vCPUs (AMD EPYC).", "r²SCAN+D4 relaxation in a fixed cell for the elastic constants (34 atoms, 7×7×7 k-mesh, spin-polarised, 3 steps): 5.7 min on 16 vCPUs (Intel Xeon).", "dftd4, D4 dispersion coefficients under strain (34 atoms): 2 s on 4 vCPUs (AMD EPYC).", "Together these used 34 vCPU-hours."]}}